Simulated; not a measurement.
{"formula": "BaZnO2", "space_group": "P3_121", "property": "point defect", "of": {"defect": "K on Ba's site"}, "method": {"name": "r²SCAN supercell at one k-point, searched from several starting structures in PBEsol, relaxed in VASP, given its energies by single points in our DFT code, corrected for its size, and set against HSE06's band edges", "program": "VASP 6.6.1 for the supercells' structures, with our DFT code for their energies, our DFT code for the band edges and the permittivity, and pydefect 0.10.1 for the correction", "known_error": "Twenty-four acceptors' levels were 0.26 eV from measured ones on average, and mostly too deep, and localised holes were up to 0.8 eV too deep; formation energies were 0.5 eV off for Schottky and Frenkel pairs, nearly all in halides, and a like calculation of neutral oxygen vacancies was 0.8 eV off. All those tests but the oxygen vacancies' had VASP's energies for the supercells, and not our DFT code's. The cells weren't relaxed again in our DFT code, which would usually change the energies only slightly."}, "notes": ["Charges from +1 to −1 were calculated, in a supercell of 72 atoms whose images lie 10.2 Å apart. There, at one mean-value k-point, away from Γ, VASP relaxed seven defect structures with PBEsol, and then, with r²SCAN, the best at each charge that the defect held. A relaxation stops, often at its first step in the second functional, once it is predicted to gain under 4 meV more in the first or 8 meV in the second, and that gain is counted. One that runs out of steps may have up to 50 meV left. The size correction (after Kumagai and Oba) uses a static permittivity of 13.2 to 14.4 by axis.", "The remaining notes are on the crystal's structure and ground state.", "The gap in r²SCAN is typically 20 to 30% too narrow, by our tests."], "caution": "Some of these results are doubtful; see the notes after them.", "values": {"host_band_gap_eV": 3.94, "stable_charges": null, "transition_levels": [{"charges": "0/-1", "above_valence_band_eV": null, "below_conduction_band_eV": null}], "formation_energy_with_fermi_level_at_valence_band_top_eV": {"+1": null, "0": 1.3, "-1": 1.92}, "formation_energy_with_fermi_level_in_mid_gap_eV": -0.05, "growth_for_these_energies": {"favours_the_defect": "most", "chemical_potentials_from_elements_at_0_K_eV": {"K": -1.55, "Ba": -4.59}, "in_equilibrium_with": ["O₂ gas at 1000 K and 1 bar", "solid Ba₂ZnO₃ from the Materials Project", "solid K₂Zn₃O₄ from the Materials Project"]}, "unpaired_electrons": {"0": 1, "-1": 0}}, "structure": {"cell": {"a": 5.88, "c": 6.729}, "sites": [["Ba", "3a", 0.3458, 0, "1/3"], ["Zn", "3b", 0.4162, 0, "5/6"], ["O", "6c", 0.1269, 0.7035, 0.9592]], "relaxed_in": "r²SCAN", "starting_structure": "a measured one from the Crystallography Open Database"}, "ground_state": {"method": "r²SCAN", "program": "our DFT code", "energy_above_hull_meV_per_atom": 0, "magnetic_order": "none"}, "notes_on_the_results": {"notes": ["Aligned by the mean electrostatic potential, HSE06's valence-band top lies 0.83 eV below r²SCAN's, and its conduction-band bottom 0.29 eV above r²SCAN's, whose gap is 2.82 eV with the supercell's settings. Unless it is said below, a deep level stays put while those edges move, so its depth changes by that edge's shift.", "The formation energies and levels are from single points in our DFT code with r²SCAN, at the same k-point, on the structures that VASP relaxed: the perfect cell's and the defect's at charges of +1, 0 and −1, and also as the trapped hole distorts it. The elements' energies are our DFT code's too, as the chemical potentials are. The structures, the spins, the orbitals that decide which states count and the relaxation that follows a capture are VASP's. So are r²SCAN's own gap and band edges above.", "At the level (0/−1) the hole is localised on and around one O (one with 3 Ba, 1 K and 2 Zn neighbours). Its energy is taken from the orbital that it empties, in the distorted cell with that orbital filled, since r²SCAN would spread it out, and moves with the valence-band top from r²SCAN to HSE06. In our tests holes that spread this far over their neighbours came out 0.2 to 0.3 eV too deep in a cell of the usual size. It isn't known whether the defect can turn positive, since no starting structure put a second hole into the first one's distortion.", "At a charge of −1, it has 8 O at 2.77 to 3.31 Å and 4 Zn at 3.16 to 3.37 Å, where Ba had 8 O at 2.66 to 3.27 Å and 4 Zn at 3.19 to 3.39 Å. At a charge of 0 the defect has the localised hole. 28% of its orbital is on one O, with 18% on one Zn and 25% in all on three more O nearby. The first O's 2 bonds to Zn, of 1.91 to 1.99 Å, change by between −0.04 and +0.05 Å, its 3 bonds to Ba, of 2.66 to 3.12 Å, change by between −0.05 and +0.09 Å, and its bond to K, of 2.77 Å, lengthens by 0.10 Å.", "At a charge of +1 it or the atoms near it can rearrange, but the best such structure that was found didn't come out stable: it has 7 O at 2.59 to 3.04 Å and 1 Zn at 3.00 Å, where Ba had 6 O at 2.66 to 2.96 Å and 2 Zn at 3.19 Å, and lies 0.3 Å off the site, and 2 O atoms have moved 0.8 Å off their sites.", "The following capture's numbers are only for information, and aren't settled, since the carrier is loosely trapped, and in GaN such a one's emission came out 0.8 eV too low. At a charge of 0 the defect can capture an electron from the conduction-band bottom, which frees 3.31 eV. The atoms then move, by 2.0 amu^½ Å in mass-weighted distance, and give 0.56 eV to phonons, so the emission peaks at 2.75 eV. Of that relaxation, 0.28 eV is the correction for the cell's size, mostly for the ions' polarisation beyond it. The motion and its forces are only those within the cell. By the forces that set off that motion, the phonons' mean energy is 55 meV, and so the Huang–Rhys factor is 10. That makes the band 0.41 eV wide at half its height in the cold, and 0.47 eV at 300 K. The two states' parabolas cross 3.4 eV up, which is the classical barrier to capture without light. Any error in HSE06's gap passes into these energies.", "Whether the perfect crystal traps a hole as deeply isn't known.", "O₂ is taken as no richer than at 1000 K and 1 bar, and all else is at 0 K. With the Fermi level less than 2.01 eV below the conduction-band bottom its energy is below zero, so it would form until it had pushed the Fermi level back.", "Only the nearest neighbours are listed, so longer bonds may be left out. HSE06 often makes so wide a gap too narrow, by a few tenths of an eV or, in the widest, by over 2 eV, so levels may lie further from one edge or both than is given, and one just inside the true gap may be missed. The edges' error also passes into the formation energies of charged states, and of those with a shallow or localised carrier.", "With two or more holes, this defect may have a lower structure than the search found, since two O atoms can then bond, and not every pair was tried. So the values that this is likeliest to change aren't given, and the others are for the structures that were found."]}, "run_times": {"this_property": ["Our DFT code, r²SCAN single point, 6 runs: from 11 s (12 atoms, 4×4×4 k-mesh) to 48 s (72 atoms, 1 k-point, spin-polarised) on 4 vCPUs (Intel Xeon), summing to 2.8 min.", "Our DFT code, HSE06 single point with band energies (12 atoms, 4×4×4 k-mesh, bands at 1 k-point): 26 s on 16 vCPUs (AMD EPYC).", "Our DFT code, r²SCAN single point with band energies, 2 runs (12 atoms, 5×5×5 k-mesh): 8 s (bands at 4 k-points) and 26 s (bands at 16 k-points) on 4 vCPUs.", "Our DFT code, r²SCAN DFPT Γ-point phonons, permittivity and Born charges with their ground state (12 atoms, 100 k-points, 100-point k-mesh for the density and further k-points of its own for the field's response): 86 s on 4 vCPUs (AMD EPYC 9R45).", "pydefect, finite-size charge corrections, 20 runs: 2 to 4 s each on 4 vCPUs, summing to 57 s.", "Its runs, timed or not, include those on the perfect crystal, and any on an element, but not those behind its hull of competing phases."]}}